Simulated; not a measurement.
{"formula": "Na3Cd3RuO8", "space_group": "R-3m", "property": "Mössbauer parameters", "of": {"nucleus": "99Ru"}, "method": {"name": "r²SCAN", "program": "dft", "known_error": "In our tests its isomer shifts missed 11 measured ones by 0.06 mm/s on average, of a range of 1.9."}, "notes": ["The parameters are for atoms at rest. Velocities are for the γ ray of 89.4 keV. The coupling is eQVzz, for the excited level's tabulated quadrupole moment Q of +231 mb (Stone, IAEA, INDC(NDS)-0833, 2021).", "The hyperfine field rests on the calculated magnetic order, leaves out its orbital and dipolar parts, which can be as large, and isn't given as a value. In our tests on two oxides, with parallel spins, it was 0.9 and 2.9 times the measured one.", "The isomer shift is against Ru metal, from the density at the nucleus by a straight line that is fitted to the measured shifts of 11 sites. Four of those are complex ions, which we calculated in salts of our own choice. We haven't compared this nucleus's calculated couplings with measured ones.", "The gradients are those of the magnetic state, whose order, uneven filling of the orbitals or slight distortion can give a site a gradient or an asymmetry that the structure's symmetry forbids.", "The gradient at Ru depends on how its open d shell is filled, which spin–orbit coupling, left out here, can change. In our tests on four salts of Fe with nearly degenerate d orbitals, the splittings were mostly 1.6 to 3 times too large.", "The remaining notes are on the crystal's structure and ground state.", "Without a U, r²SCAN can turn an insulating oxide or halide with moments into a metal.", "r²SCAN can give a metal moments that are too large, or that the real one lacks, and can choose the wrong order."], "caution": "The crystal's structure or ground state is in some doubt; see the notes after the results.", "values": {"sites": {"Ru": {"isomer_shift_mm_per_s": 0.44, "quadrupole_coupling_mm_per_s": 0.52, "Vzz_1e21_V_per_m2": 6.73, "asymmetry": 0, "Vzz_axis": "along c", "contact_hyperfine_field_T": null}}}, "structure": {"cell": {"a": 6.61, "c": 15.984}, "sites": [["Na", "9d", 0.5, 0, 0.5], ["Cd", "9e", 0.5, 0, 0], ["Ru", "3a", 0, 0, 0], ["O", "6c", 0, 0, 0.2656], ["O", "18h", 0.1367, 0.8633, 0.0681]], "relaxed_in": "r²SCAN", "starting_structure": "a calculated one from the Alexandria database"}, "ground_state": {"method": "r²SCAN", "program": "dft", "energy_above_hull_meV_per_atom": 61, "magnetic_order": "ferromagnetic"}, "notes_on_the_results": {"notes": ["At Ru the calculation gives a contact hyperfine field of −23.6 T, counted as positive along the crystal's net spin moment.", "By Löwdin's projections, Ru's d orbitals hold 5.88 electrons, and dxy + dx²−y² − (dxz + dyz)/2 − dz² is +0.10, with z along the axis of Vzz. These counts move charge from anions to cations, so they compare only between sites with like neighbours, and to about 0.03 electron. A positive imbalance makes Vzz more positive, but uneven p orbitals, which aren't counted, often outweigh it.", "The remaining notes are on the crystal's structure and ground state.", "The Ru ions lie on a symmetry axis and, by a rough count from the net moment, may have their d level partly filled. Uniform strains that split it led to no clearly lower state, but no run started from a Jahn–Teller distortion that alternates from ion to ion. So r²SCAN could have missed a gap that needs such a distortion, or an order of the orbitals or charges.", "The ground state leaves out spin–orbit coupling, which is strong on Ru, and can change or remove the moments, and with them the order and any gap."]}, "run_times": {"this_property": ["r²SCAN single point with electric field gradients, 2 runs (15 atoms, spin-polarised): 22 s (1,024 k-points) and 31 s (448 k-points) on 16 vCPUs.", "r²SCAN single point (15 atoms, 8×8×8 k-mesh, spin-polarised): 16 s on 16 vCPUs (AMD EPYC).", "Together these used 18 vCPU-minutes."]}}